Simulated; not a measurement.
{"formula": "LaAl3O6", "space_group": "C2/c", "property": "spin–orbit splittings at the band edges", "method": {"name": "r²SCAN with spin–orbit coupling", "program": "dft", "known_error": "In our tests on 11 semiconductors with no atom heavier than tellurium, r²SCAN's split-off energies were typically 5% under the measured ones (in Carrier and Wei, arXiv:cond-mat/0403409), while its gaps are usually too narrow, and its spin splittings have had only one test against measurement (Sakano et al., arXiv:1205.3005)."}, "notes": ["The bands, and so the gap, were made self-consistent with spin–orbit coupling, with no atom moved.", "The crystal has an inversion, which with time reversal keeps every level twofold, so no band's spins are split.", "Coordinates of k are in the reciprocal axes of the conventional cell.", "The remaining notes are on the crystal's structure and ground state.", "The gap in r²SCAN is typically 20 to 30% too narrow, by our tests."], "structure": {"cell": {"a": 10.789, "b": 8.885, "c": 6.231, "beta": 119.05}, "sites": [["La", "4e", 0, 0.1852, 0.25], ["Al", "4e", 0, 0.8083, 0.25], ["Al", "8f", 0.2044, 0.4411, 0.1755], ["O", "8f", 0.103, 0.2842, 0.0215], ["O", "8f", 0.1097, 0.0805, 0.6807], ["O", "8f", 0.1727, 0.4292, 0.4356]], "relaxed_in": "r²SCAN", "starting_structure": "a calculated one from the Alexandria database"}, "values": {"r²SCAN_gap_without_the_coupling_eV": 4.67, "r²SCAN_gap_with_the_coupling_eV": 4.67, "valence_top_at": "zone-boundary point k = (1, 0, 0)", "conduction_bottom_at": "Γ", "valence_spin_splitting_meV": 0, "valence_spin_splitting_coefficient_α_eV_Å": 0, "conduction_spin_splitting_meV": 0, "conduction_spin_splitting_coefficient_α_eV_Å": 0}, "ground_state": {"method": "r²SCAN", "program": "dft", "energy_above_hull_meV_per_atom": 103, "magnetic_order": "none"}, "notes_on_the_results": {"notes": ["Without the coupling, neither edge is a threefold level that lies clear of the other bands, so no split-off energy is given."]}, "run_times": {"this_property": ["r²SCAN+SOC single point with band energies (20 atoms, 36 k-points, with a search for the band edges): 2.2 min on 16 vCPUs (AMD EPYC)."]}}